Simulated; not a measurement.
{"formula": "Ac3Pa2N5S2", "space_group": "I4/mmm", "property": "effective masses", "method": {"name": "r²SCAN without spin–orbit coupling or phonons, as the bare bands' conductivity masses, averaged over each edge's carriers at 300 K", "program": "The DFT code and BoltzTraP2 26.3.1", "known_error": "We have no test on f bands, whose masses depend strongly on the functional."}, "notes": ["A carrier's mass is the harmonic mean over directions.", "The distance to the next band is the least at one k-point, among the states within 0.1 eV of the edge.", "Spin–orbit coupling splits a degenerate valence top, and can make the holes' density-of-states mass lighter.", "Values are capped at 50 mₑ. A heavier mass is only rough, and the interpolation's noise can make it far too light.", "In reality an actinide's 5f bands are much changed by spin–orbit coupling and by correlation, which are left out, so the figures for any edge that is made of them are only a rough guide.", "Coordinates of k are in the reciprocal axes of the conventional cell.", "The remaining notes are on the crystal's structure and ground state.", "Few compounds of Pa have been made, so a missing competing phase is likelier than usual.", "The gap in r²SCAN is typically 20 to 30% too narrow, by our tests.", "With spin–orbit coupling a gap in r²SCAN is usually too narrow, so it needn't be nearer the real one than the gap without."], "values": {"electron_mass_mₑ": 0.46, "electron_masses_by_direction_mₑ": {"in the ab plane": 0.42, "along c": 0.57}, "electron_density_of_states_mass_mₑ": 0.46, "effective_density_of_conduction_states_at_300_K_per_cm3": 7.8e+18, "conduction_bottom_at": "zone-boundary point k = (0, 0, 1)", "distance_to_the_next_conduction_band_eV": 0.62, "hole_mass_mₑ": 0.77, "hole_masses_by_direction_mₑ": {"in the ab plane": 0.52, "along c": "over 50"}, "hole_density_of_states_mass_mₑ": 2.8, "effective_density_of_valence_states_at_300_K_per_cm3": 1.2e+20, "valence_top_at": "zone-boundary point k = (0, 0, 1)", "distance_to_the_next_valence_band_eV": 0.0}, "structure": {"cell": {"a": 4.415, "c": 24.79}, "sites": [["Ac", "2a", 0, 0, 0], ["Ac", "4e", 0, 0, 0.1707], ["Pa", "4e", 0, 0, 0.4106], ["N", "2b", 0, 0, 0.5], ["N", "8g", 0, 0.5, 0.0977], ["S", "4e", 0, 0, 0.295]], "relaxed_in": "r²SCAN", "starting_structure": "a calculated one from the Alexandria database"}, "ground_state": {"method": "r²SCAN", "program": "dft", "energy_above_hull_meV_per_atom": 33, "magnetic_order": "none"}, "notes_on_the_results": {"notes": ["Holes, whose edge lies at the zone-boundary point k = (0, 0, 1): 0.52 mₑ in the ab plane and 350 along c, with a harmonic mean of 0.77. Their density-of-states mass, with all bands and valleys, is 2.78 mₑ. Two bands meet at the edge, to within 5 meV."]}, "run_times": {"this_property": ["r²SCAN single point with band energies, 2 runs (12 atoms, 49 k-points): 14 s (bands at 1 k-point) and 21 s (bands at 35 k-points) on 4 vCPUs (Intel Xeon).", "r²SCAN single point with band energies, 5 runs (12 atoms, 49 k-points): from 19 s (bands at 104 k-points) to 46 s (bands at 320 k-points) on 16 vCPUs (Intel Xeon), summing to 2.7 min.", "BoltzTraP2, band interpolation and Boltzmann transport (12 atoms, 6 bands, 614 irreducible k-points): 14 s on 4 vCPUs (AMD EPYC).", "Together these used 47 vCPU-minutes."]}}